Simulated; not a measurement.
{"material": "amorphous In₇₄W₁₈Zn₈ oxide", "nominal_atomic_percent": {"In": 27.11, "O": 63.37, "W": 6.59, "Zn": 2.93}, "how_its_cells_were_made": "The learned potential PET-MAD-S 1.6 cooled 6 melts of about 102 atoms (starting temperature 3100 to 3300 K) at 67 to 72 K/ps, with its pressure corrected to DFT's, to 45% of their starting temperature, and then to 300 K in a few ps. VASP, in r²SCAN+rVV10 without spin, then relaxed each glass's atoms and volume at 0 K. Springs kept the hot anions from pairing. So fast a quench leaves more disorder than a real glass has, and the composition may really crystallise or unmix.", "cell": "Number 1 of 6. One cell's values scatter about the glass's.", "atoms_in_the_cell": {"In": 28, "O": 66, "W": 7, "Zn": 3}, "structure": {"method": "A learned potential's quench, last relaxed in r²SCAN+rVV10 by our DFT code.", "cubic_cell_side_angstrom": 11.118, "positions_angstrom": {"In": [[8.78, 3.06, 9.26], [6.78, 5.53, 7.75], [8.32, 9.44, 9.2], [0.76, 1.99, 6.44], [3.17, 1.07, 4.39], [0.81, 6.7, 5.51], [5.34, 8.03, 9.0], [1.49, 3.75, 3.47], [10.55, 8.77, 0.38], [0.17, 9.9, 6.01], [1.38, 5.61, 0.37], [0.49, 10.82, 9.21], [4.47, 5.22, 10.35], [0.01, 4.64, 8.36], [6.98, 9.26, 6.13], [5.14, 10.98, 10.77], [1.41, 7.82, 2.82], [3.37, 4.1, 6.72], [2.67, 2.62, 9.63], [8.26, 6.3, 10.48], [8.76, 0.86, 6.6], [1.66, 0.45, 1.19], [1.84, 7.57, 8.52], [9.25, 7.09, 7.05], [8.75, 0.42, 0.93], [9.16, 3.98, 5.53], [10.83, 1.01, 3.64], [2.99, 8.76, 0.2]], "O": [[8.53, 8.14, 5.31], [6.93, 8.89, 3.27], [10.9, 2.81, 4.75], [7.75, 2.39, 5.41], [1.16, 8.96, 10.05], [3.51, 10.71, 0.9], [6.52, 9.36, 10.18], [1.08, 9.57, 1.61], [2.3, 5.98, 6.83], [6.8, 3.58, 8.6], [6.16, 3.39, 3.6], [10.53, 5.42, 6.47], [4.98, 1.8, 10.01], [9.18, 4.24, 3.42], [5.11, 2.64, 6.55], [3.83, 1.01, 7.99], [9.59, 2.78, 7.29], [1.85, 10.26, 7.62], [3.42, 4.51, 2.94], [7.59, 7.51, 0.91], [3.58, 7.14, 9.89], [5.47, 4.53, 1.03], [2.79, 4.16, 11.01], [5.05, 1.11, 3.52], [0.15, 8.48, 4.37], [5.48, 7.94, 5.28], [1.56, 1.06, 10.32], [2.61, 7.02, 1.35], [0.51, 5.68, 3.68], [8.88, 5.26, 8.72], [3.83, 10.68, 5.7], [7.43, 7.7, 7.89], [2.73, 7.45, 4.57], [9.06, 6.87, 3.13], [6.95, 1.07, 8.07], [9.78, 10.59, 10.3], [4.21, 3.83, 8.67], [4.93, 6.46, 7.51], [5.03, 8.55, 1.21], [0.86, 6.07, 9.54], [3.29, 8.33, 7.11], [9.09, 5.08, 0.85], [4.41, 5.33, 5.31], [10.68, 1.16, 1.59], [3.89, 9.78, 9.43], [10.78, 3.34, 9.9], [1.25, 0.35, 5.04], [6.87, 0.04, 5.19], [7.95, 1.24, 2.87], [0.09, 8.05, 7.13], [6.26, 6.12, 9.8], [0.33, 4.19, 1.67], [7.79, 5.55, 5.91], [2.48, 2.9, 5.25], [9.7, 10.87, 4.83], [9.1, 9.6, 1.79], [11.02, 6.92, 1.38], [5.48, 9.69, 7.51], [1.62, 3.25, 7.85], [10.81, 0.44, 7.4], [1.92, 1.72, 2.81], [5.94, 6.21, 3.19], [6.73, 10.81, 1.08], [8.59, 10.07, 7.29], [8.54, 2.24, 11.11], [9.48, 7.87, 9.9]], "W": [[5.58, 2.2, 8.23], [6.73, 1.49, 4.1], [6.73, 8.94, 1.52], [9.92, 5.5, 2.41], [4.05, 7.04, 5.83], [3.7, 10.37, 7.47], [5.19, 4.66, 2.78]], "Zn": [[9.32, 9.03, 3.69], [7.37, 6.82, 4.35], [10.36, 2.92, 0.61]]}}, "density": {"method": "The volume that VASP's r²SCAN+rVV10 gave after the learned potential's quench.", "known_error": "It was 4% from the measured density (root mean square) in 45 oxide glasses and dense films.", "g_per_cm3": 6.95}, "thermal_conductivity": {"method": "Calculated by the harmonic theory of Allen and Feldman, in r²SCAN+rVV10 without spin, by our plane-wave PAW DFT code. That relaxed the cell's atoms again at its volume, to 0.003 eV/Å, and found its force constants by perturbation theory, at 500 eV and Γ. They were interpolated to 4×4×4 wavevectors, with the long-ranged forces of the Born charges. A mode's diffusivity sums its couplings to the others by the heat flux, and we gave that sum's delta function a Gaussian's standard deviation of 0.98 meV, which is four spacings of the lower half of the modes. The modes have Bose–Einstein statistics, and the structure is frozen at every temperature. Anharmonicity, the long free paths of sound waves, any electrons' heat and a film's interfaces are left out.", "known_error": "It usually reads low, and it failed its check on films. For about 55 bulk oxide glasses at room temperature, it gave a median 0.8 of the measured value, and 0.65 to 1.1 for eight in ten. About a quarter of those were measured as diffusivities, which we multiplied by our own heat capacities. For 19 oxide and nitride films the median was 0.8 too, but that range was 0.5 to 1.6, and it predicted the changes between one laboratory's films no better than assuming none. In–Zn and In–Ga–Zn oxides read 0.45 to 0.75, and no oxide of Hf or Zr could be checked. Other temperatures are nearly unchecked, and the cold values can be much lower still, as Si₃N₄'s was at 100 K.", "cautions": ["Some of these results are doubtful; see the notes after them."], "at_300_k_w_per_m_k": 0.714, "along_x_y_and_z_at_300_k_w_per_m_k": [0.708, 0.746, 0.689], "by_temperature_w_per_m_k": {"100 K": 0.406, "150 K": 0.533, "200 K": 0.618, "250 K": 0.675, "300 K": 0.714, "400 K": 0.762, "500 K": 0.787, "600 K": 0.802}, "notes_on_the_results": {"cautions": ["In this cell, the Bragg reflections are near or over our limit for a glass, so there may be some crystalline order."]}}, "dielectric_response": {"method": "Perturbation theory in r²SCAN+rVV10 by our DFT code, on a shifted 2×2×2 mesh, with the ions' part from the harmonic modes at Γ. One soft mode can dominate that part in a cell.", "known_error": "These weren't themselves checked against measurements. In 356 oxide cells both constants were a median 2% above those of a method in VASP, whose static constant erred by about 25% against measured oxides. That one was 1.6 to 1.8 times too high for five of nine films with much La or Zr, and only 0.4 to 0.6 of the four highest measured constants, those of Nb₂O₅, SrTa₂O₆, LaLuO₃ and a bismuth borate.", "electronic_dielectric_constant": 4.36, "static_dielectric_constant": 16.2, "mean_born_charges_e": {"In": 3.37, "O": -2.15, "W": 5.74, "Zn": 2.43}}, "run_times": ["r²SCAN+rVV10 relaxation, perturbation theory with a field and Allen–Feldman sums in our DFT code (104 atoms): 825 s on 16 vCPUs (AMD EPYC)."]}